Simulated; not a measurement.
{"formula": "LuCoC2", "space_group": "Amm2", "property": "relaxed structure and ground state", "method": {"name": "AM05", "program": "VASP 6.6.1", "in_general": "The crystal is relaxed with density functional theory in VASP, a plane-wave PAW code, using AM05, a GGA functional, with spin. DFT starts from a learned potential's guess (PET-MAD or PET-OMat) where that lies near the starting structure, and from the starting structure too where the guess goes far. A few collinear magnetic orders are tried wherever a moment survives, and the relaxation keeps the starting symmetry unless such an order lowers it. All this is at 0 K, for perfectly ordered crystals, without zero-point energy, spin–orbit coupling, a Hubbard U or long-range dispersion forces. VASP gives the energies, forces and stresses, and our own optimiser moves the atoms and the cell, with the stress corrected for the finite cutoff."}, "structure": {"cell": {"a": 3.4, "b": 4.443, "c": 5.856}, "sites": [["Lu", "2a", 0, 0, 0], ["Co", "2b", 0.5, 0, 0.3838], ["C", "4e", 0.5, 0.1556, 0.6949]], "relaxed_in": "AM05", "starting_structure": "a calculated one from the Materials Project", "before_relaxation": {"space_group": "Amm2", "cell": {"a": 3.413, "b": 4.445, "c": 5.909}, "sites": [["Lu", "2a", 0, 0, 0], ["Co", "2b", 0.5, 0, 0.3832], ["C", "4e", 0.5, 0.1548, 0.6931]]}}, "values": {"volume_Å3_per_atom": 11.06, "density_g_per_cm3": 9.68, "band_gap_eV": 0.0, "magnetic_order": "none"}, "notes_on_the_results": {"notes": ["Relaxed LuCoC₂: space group Amm2, 4 atoms in the primitive cell, 11.06 Å³ per atom, 9.68 g/cm³", "Neighbours: Lu has 8 C at 2.56 Å and 6 Co (2 at 2.82 and 4 at 2.88 Å). Co has 4 C (2 at 1.89 and 2 at 1.95 Å) and 6 Lu (2 at 2.82 and 4 at 2.88 Å). C has 1 C at 1.38 Å, 2 Co at 1.89 and 1.95 Å and 4 Lu at 2.56 Å. The shortest Lu–Lu distance is 3.40 Å and Co–Co 3.40 Å.", "Elemental C couldn't be calculated in AM05, so there is no formation energy.", "Magnetism: no moments. No lower state came from starting with parallel or opposed spins.", "Band gap (AM05): none, so it is a metal. The density of states at the Fermi level, averaged over about 0.1 eV, is 0.42 per eV per atom."]}, "run_times": {"this_calculation": ["VASP, AM05 single point, 9 runs (light settings): from 19 s (4 atoms, 96 k-points, spin-polarised) to 79 s (8 atoms, 288 k-points, spin-polarised) on 16 vCPUs, summing to 6.6 min.", "The learned potential PET-OMat, finite-difference Hessian to precondition DFT's relaxation, 2 runs (4 atoms): 8 s each on 4 vCPUs (Intel Xeon).", "VASP, AM05 relaxation, 2 runs (4 atoms, 3 steps): 59 s (448 k-points) and 2.8 min (2,600 k-points) on 16 vCPUs.", "VASP, AM05 single point with band energies (4 atoms, 972 k-points, bands at 386 k-points): 50 s on 16 vCPUs (AMD EPYC).", "Together these used 3.0 vCPU-hours."]}}